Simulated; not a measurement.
{"formula": "SrNp4O12", "space_group": "C2/m", "property": "relaxed structure and formation energy", "method": {"name": "r²SCAN+U (U = 1 eV on Np)", "program": "dft", "known_error": "On 18 oxides and halides of Np and Pu in our tests, each left out of the fit of its elements' energies, it missed measured formation enthalpies by 0.04 eV per atom on average, but, partly against estimated enthalpies, it put some halides 0.05 to 0.27 too low."}, "notes": ["A learned potential took the relaxation's first steps, and DFT finished it. No distortion of lower symmetry was looked for, except any that an order of spins or orbitals brings, so the crystal may be unstable against one.", "The values with spin–orbit coupling rest on a further run, with no atom moved and the spins started along c. All the others leave it out.", "The hull is built from a list of measured and predicted phases of these elements, in the same method. Most of those were relaxed by a learned potential and then loosely by DFT, which in a few left the potential's cell as it was.", "The energies of the metals with a U, and of O₂, F₂ and Cl₂, each have a shift that is fitted to measured formation enthalpies.", "A label such as Np1 counts that element's sites, in the structure's order.", "The formation energy is relative to fcc Sr (ferromagnetic in r²SCAN, unlike the real metal; the moments lower that metal by about 8 meV per Sr atom), Np's fitted energy and O₂'s fitted energy.", "Our list of phases has no other structure of this formula, so none was compared.", "The moments on neptunium are the spins alone, without the orbital moment, which opposes the spin and is usually as large or larger. The real moments on neptunium, and their order, may be quite different, or they may vanish.", "Neptunium has no stable isotope, so this crystal is radioactive.", "The formation energy isn't corrected for spin–orbit coupling.", "In our tests on NpO₂ and PuO₂, the gap in r²SCAN+U was 0.9 to 1.4 eV too narrow (against the measured gaps in McCleskey et al., J. Appl. Phys. 113, 013515, 2013).", "With spin–orbit coupling a gap in r²SCAN+U is usually too narrow, so it needn't be nearer the real one than the gap without.", "r²SCAN+U can choose the wrong magnetic order, or give one to a crystal that really has none.", "With a U, an order of the f orbitals can distort a crystal far more than it really does."], "caution": "Some of these results are doubtful; see the notes after them.", "values": {"formation_energy_eV_per_atom": -3.061, "energy_above_hull_meV_per_atom": 74, "band_gap_eV": 1.39, "gap_is_direct": false, "least_direct_gap_eV": 1.45, "density_g_per_cm3": 6.98, "volume_Å3_per_atom": 17.18, "magnetic_order": "antiferromagnetic", "kind_of_order_is_decided_in_this_method": true, "net_moment_μB_per_formula_unit": 0.0, "band_gap_with_spin_orbit_eV": 0.9, "dimensions_of_bonding": 3, "is_polar": false, "nearest_neighbours_Å": {"Np–O": 1.91, "Sr–O": 2.59}, "neighbours": {"Sr": "8 O (2 at 2.59, 2 at 2.61 and 4 at 2.72 Å) [distorted SrO₈ cube; 4 more O at 3.20 Å]", "Np1": "6 O (2 at 1.91, 2 at 2.11 and 2 at 2.18 Å) [NpO₆ octahedron, uneven bonds, angles 86 to 94°]", "Np2": "6 O (2 at 1.99, 2 at 2.13 and 2 at 2.36 Å) [NpO₆ octahedron, uneven bonds, angles 81 to 99°]", "O1 and O2": "2 Np at 2.11 to 2.13 Å (157 to 161° apart) and 1 Sr at 2.59 to 2.61 Å", "O3": "2 Np at 1.91 and 2.36 Å (162° apart) and 1 Sr at 2.72 Å", "O4": "2 Np at 1.99 and 2.18 Å (167° apart)"}, "shortest_distances_of_other_pairs_Å": {"Sr–Np": 3.57}, "lowest_mixture_of_other_formulas": [{"formula": "Np2O5", "space_group": "C2/c", "share_of_atoms": 0.412, "formation_energy_eV_per_atom": -3.232, "structure_is_from": "the Materials Project"}, {"formula": "SrNpO4", "space_group": "Pbcm", "share_of_atoms": 0.353, "formation_energy_eV_per_atom": -3.217, "structure_is_by_analogy": true}, {"formula": "NpO3", "space_group": "I4/mcm", "share_of_atoms": 0.235, "formation_energy_eV_per_atom": -2.846, "structure_is_by_analogy": true}], "energy_above_that_mixture_meV_per_atom": 74}, "structure": {"cell": {"a": 11.598, "b": 8.344, "c": 8.295, "beta": 133.31}, "sites": [["Sr", "2a", 0, 0, 0], ["Np", "4e", 0.25, 0.25, 0], ["Np", "4f", 0.25, 0.25, 0.5], ["O", "4i", 0.2176, 0, 0.4289], ["O", "4i", 0.2379, 0, 0.0277], ["O", "8j", 0.0253, 0.2495, 0.8154], ["O", "8j", 0.231, 0.2298, 0.7203]], "relaxed_in": "r²SCAN+U (U = 1 eV on Np)", "before_relaxation": {"source": "a calculated one from the Alexandria database", "space_group": "I4/mmm", "cell": {"a": 8.378, "c": 8.341}, "sites": [["Sr", "2a", 0, 0, 0], ["Np", "8f", 0.25, 0.25, 0.25], ["O", "8h", 0.2599, 0.2599, 0], ["O", "16n", 0, 0.2402, 0.2219]]}}, "notes_on_the_results": {"notes": ["The crystal's relaxation began in space group I4/mmm with 17 atoms in the primitive cell, and didn't keep that symmetry.", "Through its 8 O, Sr shares edges with 8 Np. Through its 6 O, each Np shares edges with 2 Sr, and corners with 6 Np (Np–O–Np 157 to 167°).", "Occupations of the f shells' natural orbitals, out of 1 for each spin, with U = 1 eV on Np: Np2, majority 0.99, 0.98, 0.39, 0.27, 0.16, 0.09, 0.06 and minority 0.25, 0.18, 0.13, 0.09, 0.07, 0.04, 0.00; Np1, majority 1.00, 0.48, 0.32, 0.28, 0.17, 0.15, 0.10 and minority 0.39, 0.22, 0.19, 0.14, 0.13, 0.10, 0.00. These 5f orbitals are found without spin–orbit coupling, which would mix them, so the real states are combinations of them.", "The electrons with a U may settle in several states, and this is the lowest that a search found in this cell. The orbitals with a U have less symmetry than the starting structure, and the atoms were free to follow.", "The band gap is indirect, from a point near k = (0.03, 0.66, 0.24) to the zone-boundary point k = (1, 0, 0). The least direct gap lies at the zone-boundary point k = (1, 0, 0). Here k is in the reciprocal axes of the conventional cell."]}, "run_times": {"relaxation_and_ground_state": ["The learned potential PET-OMat, first guess at the structure, which DFT may not use (17 atoms): 6 s on 4 vCPUs (AMD EPYC).", "r²SCAN+U single point, 15 runs (17 atoms): from 45 s (24 k-points, spin-polarised, light settings) to 2.5 min (48 k-points, spin-polarised, light settings) on 4 vCPUs (Intel Xeon), summing to 24 min.", "r²SCAN+U single point, 20 runs (spin-polarised): from 16 s (17 atoms, 36 k-points, light settings) to 2.9 min (17 atoms, 144 k-points) on 16 vCPUs, summing to 28 min.", "r²SCAN+U search for the lowest filling of the orbitals, 3 runs (17 atoms, 2×2×2 k-mesh, spin-polarised, light settings): 61 s to 6.3 min each on 4 vCPUs (Intel Xeon), summing to 13 min.", "r²SCAN+U relaxation, 2 runs (17 atoms, 4×4×4 k-mesh, spin-polarised): 7.1 min (10 steps) and 13 min (19 steps) on 16 vCPUs (Intel Xeon).", "r²SCAN+U single point with band energies, 5 runs (17 atoms, spin-polarised): from 39 s (24 k-points, bands at 16 k-points) to 2.7 min (144 k-points, bands at 132 k-points) on 16 vCPUs (Intel Xeon), summing to 9.3 min.", "r²SCAN+U+SOC single point with band energies, 2 runs (17 atoms, 24 k-points): 2.1 min (bands at 16 k-points) and 16 min (with a search for the band edges over many further k-points) on 16 vCPUs (Intel Xeon).", "Together these used 23 vCPU-hours."]}}